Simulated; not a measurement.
{"step": "H in a bond of the channel → H on the interface's N, in a cell of charge +1", "site": "one of the stack's own N atoms", "place": "0.6 Å into the Si from interface 1, Si(001) under Si₄O₅N₂", "stack": "Si₄O₅N₂ on Si(001)", "series": ["a proton that crosses the interface in a stack of Si₄O₅N₂ on Si(001)"], "model": "The clean cell has 236 atoms and is 11.5 × 11.5 Å in the plane. It repeats 18 Å of Si and 11 Å of amorphous Si₄O₅N₂, with no vacuum. In the plane the Si has r²SCAN's lattice constant (a = 5.444 Å). The film is one small, fully bonded network of about 2.4 g/cm³, which stands in for the glass. The channel's atoms with one, two and three bonds to O or N number 4, 4 and 1 at interface 1, and 4, 5 and 3 at interface 2. The cell is one of 48 networks that were annealed by switching bonds under a model of springs, with six H atoms on chosen sorts of site. The learned potential PET-MAD relaxed the lowest, and r²SCAN chose among eight for a low energy, a clean gap, a small field in the channel and a usual density. The cell was aged until 47 anneals and pushes with PET-MAD proposed nothing that r²SCAN put 0.01 eV lower. r²SCAN then relaxed its atoms and its period. A real interface has many local structures, and this is only one.", "method": "Plane-wave PAW DFT in our DFT code, with waves that fade out about a cutoff of 510 eV and end at 561, the one k-point (¼, ¼, ¼) and 0.01 eV of Gaussian smearing. A model of springs sketched routes for this step, with its possible partners and the sides from which they meet. A learned potential followed those, and proposed 3 routes. The meta-GGA r²SCAN took a single point at each one's top, and relaxed the ends of each, with all atoms free in a fixed lattice. It ran a climbing-image nudged elastic band of five inner images on 3 of them, and the one with about the lowest top is given, with a preference for the named bonds and for low ends. The screened hybrid HSE06 then relaxed that route's ends and band again. The values in the double range-separated hybrid HISS are single points on HSE06's structures. A charge's periodic images are removed by this study's own solution of Komsa and Pasquarello's model for layered dielectrics. A band edge is the bulk's in the same functional, lined up by the potential in its layer. Every functional's start, top and end were solved with a search for lower electronic states. This is one step at one site of one model, and another mechanism can be lower. The energies have no vibrations, tunnelling or temperature.", "known_errors": "Against 10 measured activation energies of H₂'s reaction with dangling bonds and of the H's loss, with zero-point terms, HSE06 was 0.35 eV off on average (16% of their size). That missed our marks, but beat predicting no change between like cases. The others' mean misses were: HISS 0.36 eV (17%), r²SCAN 0.39 eV (18%). At the Si and Ge of a channel, its barriers counted from H₂ in the gas were on average 0.33 eV too low (21%), and its energies to free an H atom 0.48 eV too high (18%). Some of the measured barriers count from H₂ dissolved in the oxide, which could move that first error by 0.1 eV (6%) either way. Those are all in Si, SiGe, SiC or SiO₂, and no other material's, passivant's or step's energy was checked. In 162 cases drawn at random, a wider search from another seed found a top over 0.1 eV lower in r²SCAN for 11, by up to 1.05 eV (65% of its barrier). In 124 cases, VASP's r²SCAN barrier on the same structures differed by 0.01 eV on average (0.9%).", "notes": ["In r²SCAN another route's end, with the products placed otherwise, lies 0.28 eV under this one's, so the barrier from there is that much higher."], "conventions": "The reaction energy is the end's less the start's. Each is this route's own local minimum, with the reactants or the products side by side, and their lowest form can lie well under it. Atoms keep their numbers in the clean stack, but for added ones and the site's own H, which follow those, and z runs across the layers. Each near atom is given in one periodic image, so a bond may cross the cell's edge. An IAO charge is an atom's charge in our DFT code's intrinsic atomic orbitals. This thin cell's gap is wider than the bulk's, so it can hold a carrier on atoms that it would leave in a thick layer.", "bonds_in_HSE06": {"broken": ["Si100–H237", "Si115–H237"], "formed": ["Si100–Si115", "N136–H237"]}, "barrier_eV": {"HSE06": 1.39, "HISS": 1.58, "r²SCAN": 1.37}, "reverse_barrier_eV": {"HSE06": 1.24, "HISS": 1.36, "r²SCAN": 1.1}, "reaction_energy_eV": {"HSE06": 0.15, "HISS": 0.22, "r²SCAN": 0.27}, "agreement_of_the_functionals": {"spread_of_the_barrier": "0.21 eV, or 15% of HSE06's barrier", "all_give_the_reaction_energy_one_sign": true}, "paths": {"HSE06": {"distance_along_it_angstrom": [0.0, 0.51, 1.12, 1.67, 2.03, 2.43, 2.72], "uncorrected_energy_eV": [0.0, 0.1, 0.61, 1.38, 0.68, 0.18, 0.13], "lengths_angstrom": {"Si100–Si115": [3.07, 3.06, 2.94, 2.69, 2.6, 2.47, 2.44], "Si100–H237": [1.64, 1.6, 1.56, 1.75, 2.03, 2.27, 2.36], "Si115–H237": [1.65, 1.67, 1.73, 1.73, 1.84, 2.13, 2.21], "N136–H237": [2.53, 2.37, 2.01, 1.45, 1.08, 1.03, 1.03]}}, "r²SCAN": {"distance_along_it_angstrom": [0.0, 0.51, 1.15, 1.69, 2.02, 2.43, 2.72], "uncorrected_energy_eV": [0.0, 0.1, 0.65, 1.37, 0.8, 0.31, 0.26], "lengths_angstrom": {"Si100–Si115": [3.08, 3.06, 2.91, 2.66, 2.58, 2.46, 2.43], "Si100–H237": [1.64, 1.6, 1.56, 1.75, 2.01, 2.27, 2.36], "Si115–H237": [1.64, 1.67, 1.73, 1.74, 1.84, 2.12, 2.21], "N136–H237": [2.52, 2.38, 2.0, 1.46, 1.1, 1.03, 1.03]}}}, "hydrogen's_vibrations_in_r²SCAN": {"moving_atoms_with_all_others_held": ["H237"], "harmonic_modes_per_cm": {"start": [597, 985, 1665], "top": ["1145i", 843, 1279], "end": [931, 1187, 3114]}, "zero_point_energy_to_add_eV": {"barrier": {"H": -0.07, "D": -0.049}, "reverse_barrier": {"H": -0.193, "D": -0.136}, "reaction_energy": {"H": 0.123, "D": 0.087}}}, "rates": {"about": "Estimates as (kT/h) exp(−barrier/kT), with any zero-point term above, and with no entropy or tunnelling. They are for atoms that already lie as at that end, so the supply of a reactant isn't in them. A barrier under 0.15 eV has none, nor has a path with no top between its ends, or an end that is held or that lies over a dip. The isotope ratio is from the harmonic partition functions of the modes above. An error of 0.1 eV is a factor of 18 at 125 °C, and of 6 at 400 °C.", "forward at 125 °C": {"log10_per_second": {"HSE06": -3.8, "HISS": -6.2, "r²SCAN": -3.5}, "spread_in_decades": 2.7, "rate_over_that_with_D_for_every_moving_H": 2.0}, "forward at 400 °C": {"log10_per_second": {"HSE06": 3.3, "HISS": 1.8, "r²SCAN": 3.4}, "spread_in_decades": 1.6, "rate_over_that_with_D_for_every_moving_H": 1.6}, "reverse at 125 °C": {"log10_per_second": {"HSE06": -0.3, "HISS": -1.9, "r²SCAN": 1.4}, "spread_in_decades": 3.3, "rate_over_that_with_D_for_every_moving_H": 5.1}, "reverse at 400 °C": {"log10_per_second": {"HSE06": 5.3, "HISS": 4.4, "r²SCAN": 6.4}, "spread_in_decades": 2.0, "rate_over_that_with_D_for_every_moving_H": 2.7}}, "electrons_in_HSE06": {"gap of Si, eV": 1.13, "start": {"iao_charges": {"H237": -0.15, "Si100": 0.17, "Si115": 1.16, "N136": -1.11}, "localised orbitals over the valence edge of Si": [{"eV": 1.13, "spin": "both", "filling": 0.0, "largest_shares": {"Si100": 0.16, "H237": 0.07, "Si109": 0.06, "Si115": 0.06}}]}, "top": {"iao_charges": {"H237": 0.17, "Si100": -0.11, "Si115": 1.06, "N136": -1.05}, "localised orbitals over the valence edge of Si": [{"eV": 1.14, "spin": "both", "filling": 0.0, "largest_shares": {"Si115": 0.11, "H237": 0.07, "Si106": 0.06, "Si109": 0.05}}]}, "end": {"iao_charges": {"H237": 0.31, "Si100": -0.11, "Si115": 0.88, "N136": -0.91}}}, "ends_in_HSE06": {"start": [{"atom": "H237", "bonds_angstrom": {"Si100": 1.638, "Si115": 1.65}, "bond_angles_degrees": [138.3]}, {"atom": "Si100", "bonds_angstrom": {"H237": 1.638, "Si93": 2.354, "Si92": 2.382, "Si109": 2.405}, "bond_angles_degrees": [91.0, 101.1, 109.0, 110.6, 114.7, 130.9]}, {"atom": "Si115", "bonds_angstrom": {"O199": 1.638, "H237": 1.65, "N136": 1.676, "Si106": 2.232}, "bond_angles_degrees": [98.8, 99.9, 100.3, 116.3, 119.3, 121.6]}, {"atom": "N136", "bonds_angstrom": {"Si115": 1.676, "Si178": 1.708, "Si116": 1.802}, "bond_angles_degrees": [88.6, 133.7, 137.2]}], "end": [{"atom": "H237", "bonds_angstrom": {"N136": 1.03}}, {"atom": "Si100", "bonds_angstrom": {"Si93": 2.34, "Si92": 2.425, "Si115": 2.435, "Si109": 2.473}, "bond_angles_degrees": [93.9, 100.5, 105.2, 108.8, 119.6, 123.3]}, {"atom": "Si115", "bonds_angstrom": {"O199": 1.667, "N136": 1.847, "Si106": 2.264, "Si100": 2.435}, "bond_angles_degrees": [87.4, 94.3, 114.4, 114.6, 119.0, 128.6]}, {"atom": "N136", "bonds_angstrom": {"H237": 1.03, "Si178": 1.774, "Si115": 1.847, "Si116": 1.924}, "bond_angles_degrees": [86.8, 96.3, 96.3, 97.9, 133.3, 135.4]}]}, "near_atoms_in_HSE06_angstrom": {"start": {"H237": [-0.21, -1.28, -0.45], "N136": [-1.15, 0.87, 0.47], "Si115": [-1.67, -0.62, -0.1], "Si100": [1.14, -0.9, -1.31], "Si178": [-0.77, 1.48, 2.02], "Si116": [-0.97, 2.55, -0.18], "O231": [0.66, 0.91, 2.52], "Si109": [2.89, -0.13, 0.14], "O199": [-2.28, -1.76, 0.91], "Si92": [0.89, 0.97, -2.76], "Si101": [0.97, 2.83, -1.41], "N131": [-0.72, 3.09, 1.46], "O222": [3.07, -0.85, 1.6], "Si110": [2.8, 2.36, -0.02], "Si106": [-3.21, -0.69, -1.72], "O213": [-0.27, -3.41, 1.58], "Si93": [0.94, -2.88, -2.57], "N128": [-1.99, 1.39, 3.18], "H119": [2.8, -2.85, 0.08], "Si107": [-2.93, 3.01, -1.36], "Si182": [-3.69, -1.94, 1.73], "Si117": [-0.8, -4.58, 0.53], "O205": [-4.52, -0.59, 1.39], "Si114": [-4.88, -0.08, -0.16], "Si99": [-2.98, -2.84, -2.56]}, "top, those over 0.1 Å from the start": {"H237": [0.0, 0.0, 0.0], "Si115": [-1.57, -0.7, -0.21], "Si100": [0.93, -0.88, -1.2], "O199": [-2.21, -1.79, 0.84], "Si93": [0.86, -2.86, -2.51]}, "end, those over 0.1 Å from the start": {"H237": [0.14, 0.7, 0.3], "N136": [-0.87, 0.85, 0.44], "Si115": [-1.4, -0.78, -0.25], "Si100": [0.83, -0.99, -1.19], "Si116": [-0.96, 2.65, -0.21], "Si109": [2.78, -0.18, 0.11], "O199": [-2.18, -1.78, 0.83], "Si182": [-3.59, -1.95, 1.66]}}, "other_routes_in_r²SCAN": ["Its top lies 0.14 eV over the given one's.", "Its top lies 0.16 eV over the given one's."], "run_times": ["r²SCAN relaxation in our DFT code (236 atoms): 60 s on 16 vCPUs (AMD EPYC).", "r²SCAN single point with a search for lower states in our DFT code, 4 runs (236 to 237 atoms): 93 to 166 s each on 16 vCPUs (AMD EPYC, AMD EPYC 9755, Intel Xeon).", "sketches of the reaction's routes from a model of springs: 5 s on 2 vCPUs (AMD EPYC).", "searches for saddles and their ends with a learned potential, and not DFT (237 atoms): 5 s on one shared H100.", "r²SCAN single point in our DFT code, 3 runs (237 atoms): 33 to 80 s each on 16 vCPUs (AMD EPYC, Intel Xeon).", "r²SCAN relaxation of a reaction's end in our DFT code, 6 runs (237 atoms): 61 to 344 s each on 16 vCPUs (AMD EPYC, AMD EPYC 9755, Intel Xeon).", "r²SCAN elastic band in our DFT code, 3 runs (237 atoms): 434 to 730 s each on 16 vCPUs (AMD EPYC, Intel Xeon).", "HSE06 relaxation in our DFT code (236 atoms): 245 s on 16 vCPUs (AMD EPYC).", "HSE06 single point with a search for lower states in our DFT code (236 atoms): 29 s on one H200.", "HSE06 relaxation of a reaction's end in our DFT code, 2 runs (237 atoms): 166 to 480 s each on 16 vCPUs (AMD EPYC, Intel Xeon).", "HSE06 elastic band in our DFT code (237 atoms): 3,113 s on 32 vCPUs (Intel Xeon).", "HSE06 single point with a search for lower states in our DFT code, 3 runs (237 atoms): 441 to 514 s each on 32 vCPUs (AMD EPYC).", "HISS single point with a search for lower states in our DFT code, 3 runs (237 atoms): 564 to 939 s each on 32 vCPUs (AMD EPYC, Intel Xeon).", "HISS single point with a search for lower states in our DFT code (236 atoms): 48 s on one H200.", "r²SCAN displacements of hydrogen in our DFT code, 3 runs (237 atoms): 179 to 338 s each on 16 vCPUs (AMD EPYC, Intel Xeon)."]}